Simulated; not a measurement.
{"formula": "Fe3Al2Si3", "space_group": "P-1", "property": "point defect", "of": {"defect": "N on Si's site", "site": ["Si", "2i", 0.1802, 0.9771, 0.8876]}, "method": {"name": "HSE06 supercell at one k-point, with the atoms held where r²SCAN left them after a search in PBEsol, and corrected for its size", "program": "VASP 6.6.1, with our DFT code for the band gap and the permittivities, and pydefect 0.10.1 for the correction", "known_error": "Twenty donors' levels were 0.13 eV from measured ones on average, but the eight deeper than 0.1 eV were 0.3 off and the worst 1.2."}, "notes": ["Charges from +3 to −3 were calculated, in a supercell of 80 atoms whose images lie 9.9 Å apart. There, at one mean-value k-point, away from Γ, VASP relaxed 27 defect structures with PBEsol, and then, with r²SCAN, the best at each charge that the defect held. A relaxation stops, often at its first step in the second functional, once it is predicted to gain under 4 meV more in the first or 8 meV in the second, and that gain is counted. One that runs out of steps may have up to 50 meV left. The size correction (after Kumagai and Oba) uses a static permittivity of 37 to 49 by axis, from our DFT code's perturbation theory with r²SCAN. That functional gives this crystal a direct gap of only 0.43 eV, so the permittivity is a rough one, from a coarse k-mesh that avoids the points of high symmetry. Of three sites it is on the one that is lowest at a charge of +1, by 0.09 and 0.33 eV in PBEsol. Its other charges were started only there, and on another site its levels may differ.", "Each charge's spin was chosen in PBEsol, at a k-point that splits degenerate levels, so a higher one may be the true one. Only the nearest neighbours are listed, so longer bonds may be left out.", "HSE06 may make the gap of a non-magnetic compound of Fe far too wide, as it does pyrite's by over 1 eV, so levels may lie nearer one edge or both than is given.", "The remaining notes are on the crystal's structure and ground state.", "In an intermetallic compound, boride, carbide or silicide of a transition metal, the gap in r²SCAN can be too wide as well as too narrow."], "caution": "Some of these results are doubtful; see the notes after them.", "structure": {"cell": {"a": 4.561, "b": 6.27, "c": 7.392, "alpha": 101.84, "beta": 106.79, "gamma": 100.59}, "sites": [["Fe", "2i", 0.0392, 0.2913, 0.4143], ["Fe", "2i", 0.1345, 0.3181, 0.0569], ["Fe", "2i", 0.3645, 0.028, 0.2328], ["Al", "2i", 0.0505, 0.6443, 0.272], ["Al", "2i", 0.4135, 0.6749, 0.0511], ["Si", "2i", 0.1802, 0.9771, 0.8876], ["Si", "2i", 0.2752, 0.0411, 0.5322], ["Si", "2i", 0.4582, 0.587, 0.6521]], "relaxed_in": "r²SCAN", "starting_structure": "a measured one from the Crystallography Open Database"}, "values": {"host_band_gap_eV": 1.0, "stable_charges": null, "transition_levels": [{"charges": "0/-1", "above_valence_band_eV": null, "below_conduction_band_eV": null}]}, "ground_state": {"method": "r²SCAN", "program": "our DFT code", "energy_above_hull_meV_per_atom": 0, "magnetic_order": "none"}, "notes_on_the_results": {"notes": ["VASP then ran HSE06 on three of the defect's structures and on the perfect cell, with the atoms held. Those are the states that were stable in r²SCAN or might become so, and the hybrid hasn't tested any other charge. The valence-band top is the perfect cell's highest level, moved by r²SCAN's step from its k-point to the true top, and the gap of 1.0 eV is HSE06's by our DFT code.", "In a hybrid, at least one of this crystal's defects came out stable throughout the gap with its spin spread over many atoms. So the host's own atoms probably take moments in any cell that has spin, which then lies far too low beside those that were run without it. No charge or level here is settled.", "As the Fermi level rises through the gap, the defect's charge seems to go from 0 to −1. (0/−1) isn't settled: at a charge of 0, a further hole may well be held like the one before it, but this method can't show by how much. It isn't known whether the defect can turn positive.", "Counting from the valence-band top, the study from r²SCAN's energies, in the same gap, has (+1/−3) unsettled at 0.47 eV. Not all of that study's levels are settled.", "At a charge of −1, with two unpaired electrons, it has 2 Fe at 1.83 to 1.98 Å, 2 Al at 1.89 to 1.98 Å and 1 Si at 1.93 Å, where Si had 6 Fe at 2.31 to 2.49 Å, 2 Al at 2.45 to 2.67 Å and 1 Si at 2.66 Å, and lies 1.4 Å off the site.", "At a charge of −1, HSE06 leaves a force of 1.0 eV/Å, net of any in the perfect cell, on an atom, so that state might gain up to some tenths of an eV by relaxing.", "Not every starting structure settled in the search for a distortion that traps a hole at a charge of −3, so a lower state at a charge of −2 may have been missed."]}, "run_times": {"this_property": ["Our DFT code, r²SCAN single point (16 atoms, 60 k-points): 6 s on 4 vCPUs (AMD EPYC).", "Our DFT code, HSE06 single point with band energies (16 atoms, 96 k-points, bands at 4 k-points): 4.7 min on 16 vCPUs (Intel Xeon).", "Our DFT code, r²SCAN single point with band energies (16 atoms, 112 k-points, bands at 4 k-points): 5 s on 16 vCPUs (AMD EPYC).", "Our DFT code, r²SCAN DFPT permittivity and Born charges with their ground state (16 atoms, 45 k-points): 81 s on 16 vCPUs (AMD EPYC).", "Our DFT code, r²SCAN DFPT Γ-point phonons with their ground state (16 atoms, 45 k-points): 42 s on 16 vCPUs (Intel Xeon).", "pydefect, finite-size charge corrections, 31 runs: 2 to 4 s each on 4 vCPUs, summing to 72 s.", "Its runs, timed or not, include those on the perfect crystal, and the semilocal search for the defect's structures."]}}